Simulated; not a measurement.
{"material": "amorphous SiO₂/largely crystalline HfO₂ with an oxide layer of 50% Nd and 50% W", "family": "dipole layers between amorphous silica and largely crystalline hafnia", "design": {"dopant": "W", "codopant": "Nd", "share": 50}, "added_cations_1e14_per_cm2": {"Nd": 3.63, "W": 3.63}, "method": "Learned potentials made this structure. NEP89 quenched the two films, and PET-MAD relaxed them, and then, with every mass set to 25 u, melted the middle of the stack at 5000 K, held it at 3200 K for 4.5 ps, cooled it to 1400 K in 9 ps and then to 100 K, and relaxed it. r²SCAN in our DFT code at 500 eV (PAW, Γ point, dipole correction) then relaxed it for up to 12 steps, towards 0.12 eV/Å. Atoms tagged 0 stayed where the potentials put them, and those tagged 2 moved as one body. The undoped stacks' and crystalline oxides' values were calculated beforehand in our DFT code, with the same PAW files. A threshold shift is the vacuum step of a blank, which is the same stack with a layer of HfO₂, less this stack's. The learned potential is poor for open 4f shells, so it melted La in place of Nd, and only the DFT relaxation tells the two apart. There Nd is trivalent, with its 4f electrons held in the core, so their levels are left out of the gap.", "check_against_measurements": "This method missed its check: for six elements, differences between mean shifts were 0.32 V off, where 0.25 was allowed and predicting no change gives 0.44. That supports a large change's direction, and not its size. The other quantities are unchecked. No measured shift was compared for Nd. No measured shift was compared for W.", "limits": "There is no silicon channel, gate metal or fixed charge, and the layer was put at the interface by hand. The potentials have no explicit long-range electrostatics. PET-MAD's energies favour large dipoles more than r²SCAN's do, so it probably exaggerates differences between layers. The slab's free faces can set its gap. The melt's height is fixed by an assumed volume for each oxide, which the added thickness mostly repeats.", "note": "This is one small glass. Its step scatters from glass to glass by 0.6 to 1.2 V, depending on the layer, so only the mean of many is a prediction. A state's shares are as our DFT code divides it among the atoms, and another division would give other shares.", "caution": "Some of these results are doubtful; see the notes after them.", "zero_of_the_shifts": "The blank only adds HfO₂ to HfO₂, which should shift nothing, yet its vacuum step lies 0.26 ± 0.05 V from that of the stack with no layer, for an unknown cause. So the zero of these shifts is unsure by about that much, and those from the blank were mostly more negative than the measured ones.", "threshold_shift_of_all_cells_V": {"mean": -0.322, "standard_error": 0.081, "cells": 128, "mean_from_the_stack_with_no_layer": -0.058}, "r2SCAN": {"vacuum_step_hafnia_less_silica_eV": -1.338, "slab_gap_eV": 2.638, "highest_filled_state_shares": {"O": 0.96, "Si": 0.0, "Hf": 0.03, "W": 0.01, "Nd": 0.0}, "lowest_empty_state_shares": {"O": 0.37, "Si": 0.0, "Hf": 0.04, "W": 0.57, "Nd": 0.01}, "threshold_shift_V": 0.37, "largest_force_left_eV_per_angstrom": 0.103, "dopants": {"Nd": {"effective_coordination_number": 5.28, "oxygen_bond_angstrom": 2.383, "share_of_its_oxygens_on_Si": 0.38, "share_of_its_oxygens_on_Hf": 0.43}, "W": {"effective_coordination_number": 4.92, "oxygen_bond_angstrom": 1.861, "share_of_its_oxygens_on_Si": 0.1, "share_of_its_oxygens_on_Hf": 0.62}}, "Si_O_Si_bridges": 43, "oxygens_on_one_Si": 10, "O_O_bonds": 0}, "structure_from_the_learned_potentials": {"cell_angstrom": [10.5, 10.5, 30.0], "elements": "O O O Si O O Si O O Si Si Si O O Si Si O Si O Si O Si Si Si O O Si O Si O O O Si Si O O Si O O Si O O Si O O O O O O O O O O Si O Si Si O O Si O O O O O O O O Si O O O O Hf Hf O O O O O O O O Hf Hf O O Hf O O O Hf O O O O Hf Hf O O O O Hf O Hf O O O Hf O Hf Hf O O O O O Hf Hf Hf O O O Hf Hf O O Hf O Hf O O O Hf O Hf O O O O Hf O Hf O O O W O W W Nd O Nd O O O O O O O W Nd O Nd O O O O O O", "tags": "01101111001111000100001000001101110101111011110100001100111001111000101021211221222121121211111111222211122221221211122112212211122222112112221111111111111111111111111111", "positions_angstrom": [[9.99, 1.163, 5.269], [6.727, 1.123, 10.77], [4.937, 9.383, 12.794], [6.334, 0.602, 7.059], [10.404, 8.47, 9.217], [6.198, 0.807, 14.861], [9.432, 3.033, 13.191], [1.002, 9.233, 11.483], [8.33, 4.993, 7.762], [7.31, 4.896, 9.026], [0.009, 1.722, 9.173], [4.1, 8.715, 9.603], [7.232, 8.922, 10.475], [2.556, 9.022, 9.291], [10.016, 8.405, 7.65], [2.273, 7.023, 6.879], [2.165, 5.665, 5.981], [7.522, 7.436, 11.082], [5.89, 4.426, 8.346], [10.462, 2.546, 6.059], [2.137, 4.033, 8.051], [7.879, 7.685, 5.836], [4.204, 5.56, 14.01], [8.198, 4.75, 6.145], [9.816, 9.944, 7.149], [5.176, 10.099, 6.507], [4.969, 8.501, 6.729], [7.59, 0.715, 6.041], [7.946, 2.18, 10.653], [7.36, 6.265, 9.923], [8.616, 7.689, 7.274], [4.517, 4.602, 12.742], [0.802, 4.072, 11.196], [1.085, 9.396, 9.898], [2.608, 6.528, 8.404], [7.661, 3.668, 10.064], [9.007, 10.452, 5.824], [2.083, 3.829, 12.148], [3.607, 4.597, 10.187], [6.469, 10.26, 9.938], [0.564, 2.826, 10.215], [3.49, 7.952, 6.285], [4.87, 7.866, 12.337], [8.859, 7.367, 11.996], [9.0, 1.448, 9.677], [1.651, 5.678, 17.431], [8.546, 9.016, 5.072], [10.076, 4.251, 12.241], [6.987, 0.029, 8.424], [0.841, 7.789, 6.929], [8.214, 6.169, 5.302], [1.482, 3.083, 5.698], [4.237, 7.679, 10.84], [6.284, 5.448, 16.355], [6.249, 7.796, 5.991], [5.566, 3.624, 6.947], [2.407, 5.139, 9.22], [6.365, 7.142, 12.252], [0.899, 0.414, 9.371], [2.477, 4.132, 6.466], [10.492, 2.224, 7.641], [8.431, 2.261, 12.192], [4.859, 10.094, 10.016], [4.148, 2.286, 11.66], [3.978, 7.059, 13.428], [5.664, 2.043, 7.259], [4.088, 3.887, 6.318], [4.992, 8.235, 8.318], [3.644, 3.791, 11.629], [6.736, 4.058, 5.898], [1.104, 5.321, 10.199], [9.41, 3.754, 5.715], [3.574, 0.43, 22.914], [9.14, 0.422, 20.818], [2.162, 5.686, 23.399], [2.415, 0.945, 19.201], [2.445, 9.298, 21.171], [8.782, 2.188, 24.878], [8.784, 9.184, 24.879], [2.471, 5.646, 21.224], [1.046, 0.437, 23.113], [6.298, 3.938, 23.114], [0.724, 9.187, 24.925], [6.272, 5.858, 19.413], [10.078, 0.436, 24.506], [8.716, 3.887, 14.328], [0.08, 3.671, 18.996], [2.162, 9.186, 23.399], [7.792, 7.647, 19.054], [8.783, 5.688, 24.881], [1.714, 0.071, 14.117], [8.964, 4.003, 20.587], [7.685, 2.247, 21.309], [7.152, 4.097, 16.444], [7.671, 5.69, 21.164], [4.934, 5.787, 20.972], [3.76, 7.558, 20.796], [1.121, 5.178, 15.679], [8.826, 7.431, 22.921], [3.532, 9.184, 24.872], [8.826, 0.432, 22.922], [0.724, 2.187, 24.926], [8.888, 3.52, 17.19], [5.187, 0.451, 19.218], [6.421, 2.031, 19.728], [6.298, 0.439, 23.113], [3.573, 3.934, 22.915], [1.045, 3.936, 23.111], [4.826, 7.436, 24.5], [2.471, 3.747, 19.453], [7.414, 9.188, 23.406], [2.16, 2.188, 23.398], [7.669, 9.047, 21.26], [5.972, 2.187, 24.927], [8.268, 5.244, 18.688], [8.155, 2.857, 18.942], [10.287, 2.335, 21.128], [4.825, 0.436, 24.499], [10.078, 3.936, 24.505], [1.346, 5.626, 19.432], [2.294, 2.12, 21.322], [1.047, 7.436, 23.112], [6.299, 7.438, 23.115], [3.977, 4.0, 20.863], [4.826, 3.936, 24.5], [5.972, 5.686, 24.928], [10.486, 1.95, 13.767], [6.382, 9.288, 19.595], [5.618, 3.883, 19.508], [7.412, 2.188, 23.405], [3.531, 2.185, 24.869], [3.533, 5.688, 24.87], [0.726, 5.685, 24.925], [10.078, 7.436, 24.505], [0.175, 6.595, 14.435], [9.088, 7.369, 20.791], [3.575, 7.432, 22.914], [4.98, 9.291, 21.107], [10.128, 9.146, 20.591], [8.823, 3.935, 22.922], [7.413, 5.687, 23.407], [5.972, 9.189, 24.927], [3.761, 0.415, 20.804], [2.394, 7.399, 19.324], [0.986, 0.525, 16.65], [5.372, 5.7, 17.604], [7.572, 0.178, 15.781], [4.871, 2.142, 21.142], [1.17, 2.249, 19.798], [8.908, 6.933, 17.561], [1.098, 9.277, 18.729], [8.501, 1.591, 16.447], [8.439, 6.073, 13.946], [5.229, 7.633, 19.308], [2.921, 5.141, 14.855], [9.706, 8.324, 16.861], [0.433, 3.24, 16.024], [2.875, 2.157, 15.151], [8.616, 9.717, 14.668], [10.482, 0.887, 19.226], [1.246, 1.51, 15.214], [0.133, 8.844, 13.431], [9.651, 5.489, 16.645], [4.205, 0.866, 13.38], [6.947, 9.708, 17.123], [10.271, 7.065, 18.955], [7.732, 0.358, 19.467], [10.252, 5.578, 20.881], [7.42, 6.72, 16.323], [5.608, 5.563, 14.879]]}, "structure_after_r2SCAN": {"cell_angstrom": [10.5, 10.5, 30.0], "elements": "O O O Si O O Si O O Si Si Si O O Si Si O Si O Si O Si Si Si O O Si O Si O O O Si Si O O Si O O Si O O Si O O O O O O O O O O Si O Si Si O O Si O O O O O O O O Si O O O O Hf Hf O O O O O O O O Hf Hf O O Hf O O O Hf O O O O Hf Hf O O O O Hf O Hf O O O Hf O Hf Hf O O O O O Hf Hf Hf O O O Hf Hf O O Hf O Hf O O O Hf O Hf O O O O Hf O Hf O O O W O W W Nd O Nd O O O O O O O W Nd O Nd O O O O O O", "tags": "01101111001111000100001000001101110101111011110100001100111001111000101021211221222121121211111111222211122221221211122112212211122222112112221111111111111111111111111111", "positions_angstrom": [[9.99, 1.163, 5.269], [6.685, 1.147, 10.754], [4.87, 9.265, 12.821], [6.334, 0.602, 7.059], [10.397, 8.48, 9.214], [6.053, 1.025, 14.487], [9.428, 3.07, 13.107], [1.07, 9.219, 11.443], [8.33, 4.993, 7.762], [7.31, 4.896, 9.026], [0.002, 1.738, 9.178], [4.078, 8.734, 9.566], [7.21, 8.951, 10.46], [2.548, 9.047, 9.215], [10.016, 8.405, 7.65], [2.273, 7.023, 6.879], [2.165, 5.665, 5.981], [7.512, 7.464, 11.034], [5.89, 4.426, 8.346], [10.462, 2.546, 6.059], [2.137, 4.033, 8.051], [7.879, 7.685, 5.836], [4.245, 5.397, 13.79], [8.198, 4.75, 6.145], [9.816, 9.944, 7.149], [5.176, 10.099, 6.507], [4.969, 8.501, 6.729], [7.59, 0.715, 6.041], [7.909, 2.197, 10.653], [7.387, 6.286, 9.887], [8.616, 7.689, 7.274], [4.552, 4.342, 12.604], [0.742, 4.136, 11.148], [1.093, 9.404, 9.87], [2.608, 6.528, 8.404], [7.649, 3.688, 10.073], [9.007, 10.452, 5.824], [2.005, 3.927, 12.135], [3.551, 4.58, 10.158], [6.44, 10.278, 9.926], [0.562, 2.851, 10.208], [3.49, 7.952, 6.285], [4.84, 7.79, 12.259], [8.852, 7.447, 11.95], [8.994, 1.474, 9.707], [1.645, 6.087, 16.965], [8.546, 9.016, 5.072], [9.964, 4.318, 12.139], [6.987, 0.029, 8.424], [0.841, 7.789, 6.929], [8.214, 6.169, 5.302], [1.482, 3.083, 5.698], [4.225, 7.664, 10.757], [6.278, 5.611, 16.042], [6.249, 7.796, 5.991], [5.566, 3.624, 6.947], [2.373, 5.149, 9.202], [6.362, 7.112, 12.181], [0.883, 0.43, 9.376], [2.477, 4.132, 6.466], [10.492, 2.224, 7.641], [8.336, 2.312, 12.21], [4.833, 10.107, 10.012], [3.819, 2.132, 11.452], [3.91, 6.856, 13.19], [5.664, 2.043, 7.259], [4.088, 3.887, 6.318], [4.992, 8.235, 8.318], [3.526, 3.682, 11.529], [6.736, 4.058, 5.898], [1.046, 5.365, 10.141], [9.41, 3.754, 5.715], [3.561, 0.925, 22.402], [9.113, 0.958, 20.301], [2.148, 6.181, 22.887], [2.418, 1.432, 18.707], [2.421, 9.798, 20.634], [8.769, 2.683, 24.367], [8.771, 9.679, 24.368], [2.476, 6.13, 20.728], [1.033, 0.932, 22.602], [6.284, 4.433, 22.602], [0.711, 9.682, 24.414], [6.275, 6.342, 18.976], [10.065, 0.931, 23.994], [8.816, 3.898, 14.332], [0.109, 4.146, 18.505], [2.149, 9.681, 22.888], [7.8, 8.102, 18.498], [8.77, 6.183, 24.37], [1.695, 0.097, 13.895], [8.959, 4.507, 20.095], [7.677, 2.7, 20.811], [7.129, 4.273, 16.271], [7.655, 6.197, 20.716], [4.932, 6.277, 20.514], [3.775, 8.032, 20.291], [1.185, 5.297, 15.324], [8.812, 7.926, 22.41], [3.519, 9.679, 24.36], [8.813, 0.927, 22.411], [0.71, 2.682, 24.415], [8.959, 3.641, 16.676], [5.185, 0.943, 18.68], [6.427, 2.505, 19.211], [6.285, 0.934, 22.602], [3.559, 4.429, 22.404], [1.031, 4.431, 22.599], [4.812, 7.931, 23.989], [2.505, 4.236, 18.96], [7.401, 9.683, 22.895], [2.147, 2.683, 22.887], [7.62, 9.494, 20.73], [5.958, 2.682, 24.416], [8.281, 5.714, 18.356], [8.249, 3.25, 18.505], [10.309, 2.848, 20.656], [4.812, 0.931, 23.988], [10.065, 4.431, 23.993], [1.365, 6.106, 18.947], [2.316, 2.633, 20.818], [1.034, 7.931, 22.601], [6.286, 7.933, 22.604], [3.993, 4.472, 20.376], [4.812, 4.431, 23.988], [5.959, 6.181, 24.416], [10.548, 2.008, 13.551], [6.377, 9.751, 19.021], [5.677, 4.365, 19.1], [7.399, 2.683, 22.894], [3.517, 2.68, 24.358], [3.519, 6.183, 24.359], [0.712, 6.18, 24.414], [10.064, 7.931, 23.993], [0.254, 6.614, 14.048], [9.046, 7.876, 20.276], [3.561, 7.927, 22.403], [4.956, 9.781, 20.557], [10.087, 9.641, 20.145], [8.81, 4.43, 22.411], [7.4, 6.182, 22.896], [5.959, 9.684, 24.415], [3.778, 0.915, 20.278], [2.419, 7.859, 18.825], [0.916, 0.54, 16.391], [5.325, 6.042, 17.203], [7.45, 0.37, 15.346], [4.891, 2.604, 20.644], [1.17, 2.747, 19.312], [8.936, 7.183, 17.092], [1.154, 9.77, 18.466], [8.45, 1.721, 16.018], [8.476, 6.086, 13.788], [5.225, 8.086, 18.803], [3.025, 4.981, 14.72], [9.649, 8.35, 15.997], [0.556, 3.314, 15.777], [2.956, 2.082, 14.976], [8.465, 9.927, 14.216], [10.471, 1.383, 18.765], [1.286, 1.552, 14.992], [0.04, 8.854, 13.323], [9.632, 5.644, 16.236], [4.044, 0.771, 13.179], [6.832, 9.932, 16.723], [10.278, 7.595, 18.399], [7.721, 0.814, 18.944], [10.249, 6.091, 20.352], [7.398, 6.872, 15.884], [5.691, 5.52, 14.542]]}, "notes_on_the_results": {"known_limit": "Where our DFT code holds a lanthanide's 4f shell in the core, it uses pslibrary's PAW files with an added f projector. That projector was set by agreement with VASP, so a repeat in VASP isn't wholly independent. "}, "run_times": ["melt and quench of 2 cells with the learned potential PET-MAD, 64 runs (170 atoms): 2,180 to 5,684 s each on 4 vCPUs (AMD EPYC, Intel Xeon).", "r²SCAN relaxation in our DFT code, 128 runs (170 atoms): 143 to 1,262 s each on 16 vCPUs (AMD EPYC, Intel Xeon).", "HSE06 single point in our DFT code, 4 runs (170 atoms): 430 to 771 s each on 16 vCPUs (AMD EPYC, Intel Xeon)."]}